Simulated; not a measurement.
{"formula": "C6H12Cl4Hg2N4", "space_group": "Fddd", "property": "electric field gradients and quadrupole couplings", "method": {"name": "r²SCAN+rVV10", "program": "dft", "known_error": "These runs use's own PAW data, which differ from the ground state's."}, "notes": ["The gradients are for atoms at rest. Vzz is the tensor's principal value of largest size. A coupling is the size of eQVzz/h, for the isotope's tabulated quadrupole moment Q (Stone, IAEA, INDC(NDS)-0833, 2021). A site's number counts its element's sites in the structure's order.", "Spin–orbit coupling is left out, which can move the gradients at and beside Hg. In our tests it moved some heavy elements' by next to nothing, and Bi's in Bi₂Se₃ by over half.", "We haven't compared a gradient at Hg with measurement, so the known error doesn't cover it.", "Our tests had no ²H, and no ¹⁴N in a molecule. Where water or a CH₃, NH₃ or NH₄ group turns, a measured coupling is an average, and can be far smaller.", "The remaining notes are on the crystal's structure and ground state.", "The gap in r²SCAN+rVV10 is typically 20 to 30% too narrow, by our tests."], "caution": "Some of these results are doubtful; see the notes after them.", "structure": {"origin_choice": 2, "cell": {"a": 7.467, "b": 10.718, "c": 31.183}, "sites": [["Hg", "16g", 0.125, 0.125, 0.2913], ["C", "16e", 0.3972, 0.125, 0.125], ["C", "16f", 0.125, 0.4682, 0.125], ["C", "16g", 0.125, 0.125, 0.5705], ["N", "32h", 0.0098, 0.045, 0.6527], ["H", "32h", 0.0634, 0.3164, 0.3954], ["H", "32h", 0.0408, 0.0661, 0.5502], ["H", "32h", 0.0406, 0.3402, 0.6453], ["Cl", "32h", 0.076, 0.2971, 0.0347]], "relaxed_in": "r²SCAN+rVV10", "starting_structure": "a measured one from the Crystallography Open Database"}, "values": {"sites": {"Hg": {"Vzz_1e21_V_per_m2": -40.9, "asymmetry": 0.03, "Vzz_axis": "towards a neighbouring Cl", "isotope": "201Hg", "quadrupole_coupling_size_MHz": 382, "highest_NQR_line_MHz": 191}, "C1": {"Vzz_1e21_V_per_m2": -3.05, "asymmetry": 0.85}, "C2": {"Vzz_1e21_V_per_m2": -2.92, "asymmetry": 0.86}, "C3": {"Vzz_1e21_V_per_m2": -3.01, "asymmetry": 0.88}, "N": {"Vzz_1e21_V_per_m2": -8.17, "asymmetry": 0.02, "isotope": "14N", "quadrupole_coupling_size_MHz": 4.04, "highest_NQR_line_MHz": 3.05}, "H1": {"Vzz_1e21_V_per_m2": 2.49, "asymmetry": 0.04, "isotope": "2H", "quadrupole_coupling_size_MHz": 0.172, "highest_NQR_line_MHz": 0.131}, "H2": {"Vzz_1e21_V_per_m2": 2.49, "asymmetry": 0.05, "isotope": "2H", "quadrupole_coupling_size_MHz": 0.172, "highest_NQR_line_MHz": 0.131}, "H3": {"Vzz_1e21_V_per_m2": 2.5, "asymmetry": 0.05, "isotope": "2H", "quadrupole_coupling_size_MHz": 0.173, "highest_NQR_line_MHz": 0.131}, "Cl": {"Vzz_1e21_V_per_m2": 18.8, "asymmetry": 0.2, "isotope": "35Cl", "quadrupole_coupling_size_MHz": 37.1, "highest_NQR_line_MHz": 18.7}}}, "ground_state": {"method": "r²SCAN+rVV10", "program": "dft", "energy_above_hull_meV_per_atom": 260, "magnetic_order": "none"}, "notes_on_the_results": {"notes": ["Among the atoms of Hg, Vzz lies along 2 different directions.", "Where the asymmetry is near 1, Vzz's sign and axis say little."]}, "run_times": {"this_property": ["r²SCAN+rVV10 single point with electric field gradients (56 atoms, 64 k-points): 48 s on 4 vCPUs (Intel Xeon)."]}}